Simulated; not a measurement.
{"material": "amorphous Hf₀.₇Sm₀.₃O₁.₈₅ on GaN", "family": "amorphous insulators on GaN and silicon carbide", "design": {"channel": "GaN", "host": "Hf", "guest": "Sm", "share": 0.3, "nitrogen": 0}, "what": "one cell of amorphous Hf₀.₇Sm₀.₃O₁.₈₅", "formula": "Hf24Sm10O63", "method": "Quenched from the melt with the learned potential PET-MAD, which also gave the vibrations, and relaxed with its cell in r²SCAN (our DFT code). The gap with vibrations is from one snapshot, so its difference from the gap at rest is noisy. A gap is at Γ. It passes over one filled level for every 20 anions, and up to as many empty ones that are spread over fewer than ten atoms. The optical permittivity is from r²SCAN in VASP.", "check_against_measurements": {"summary": "Barriers for holes were compared with 18 photoemission values from three groups, mostly of simple oxides on GaN. A change of insulator within one group's values was 0.63 eV off, against 1.03 eV for predicting no change, but among the metal oxides alone it was hardly better than predicting no change. Barriers for electrons failed the same check (1.6 eV off, no better than no change), and oxynitrides, the interface's own dipole and the other properties are unchecked.", "properties": {"barrier for holes": {"bar": "missed, with an error in a change of 0.63 eV, where 0.5 was allowed and predicting no change gives 1.03", "least_change_taken_as_resolved": "0.65 eV"}}, "failed": {"barrier for electrons": "an error in a change of 1.63 eV, against a bar of 0.50 and 1.60 for predicting no change"}}, "known_limit": "Against 12 measured cases on GaN and SiC, ten of this method's conduction edges were within about 0.8 eV, as often high as low. MgO's was about 3 eV too low, and that of an oxide of Al and Ti 1.5 eV too high. So a change in the barrier for electrons between insulators was no better than predicting none. Where our DFT code holds a lanthanide's 4f shell in the core, it uses pslibrary's PAW files with an added f projector. That projector was set by agreement with VASP, so a repeat in VASP isn't wholly independent.", "caveats": ["The learned potential treated Sm as Y. DFT has Sm with its 4f shell in the core, so the edges leave out any 4f levels.", "By our own rule, a cell is partly crystallised if its cations' strongest Bragg peak is over half a perfect crystal's. Glassy ones have 0.15 to 0.4 of it, and some lie between.", "The hybrid's gaps of these glasses can miss those of real films by about 2 eV either way. Silica's is 9.9 eV against a measured 8.9 (Afanas'ev and Stesmans, 2000), and MgO's barriers on GaN are 2.3 eV for holes and 0.1 for electrons, against a measured 1.2 and 2.8 (Supardan and colleagues, 2019)."], "quench_ps": 13.8, "partly_crystallised": false, "density_g_cm3": 8.482, "optical_permittivity_zz": 4.104, "gap_ev": {"r2scan": 4.683, "hse06": 5.738, "dielectric_dependent_pbe0": 6.431, "dielectric_dependent_pbe0_with_vibrations": 6.066}, "cations": {"Hf": {"anions_around": 6.125, "median_bond_angstrom": 2.096}, "Sm": {"anions_around": 7.2, "median_bond_angstrom": 2.379}}, "largest_force_left_ev_angstrom": 0.028, "structure_from_learned_potential": {"lattice_angstrom": [[10.92, 0.0, 0.0], [0.0, 10.92, 0.0], [0.0, 0.0, 10.92]], "sites_fractional": [["O", 0.4293, 0.2615, 0.1199], ["Hf", 0.2853, 0.5371, 0.7759], ["O", 0.709, 0.6422, 0.9686], ["O", 0.0876, 0.7517, 0.4954], ["Hf", 0.3705, 0.8842, 0.9187], ["O", 0.7634, 0.1929, 0.1213], ["O", 0.3794, 0.6297, 0.6283], ["Sm", 0.5278, 0.203, 0.473], ["O", 0.9067, 0.2853, 0.9148], ["O", 0.6883, 0.1448, 0.3604], ["O", 0.0511, 0.1556, 0.4091], ["O", 0.4595, 0.5319, 0.8537], ["O", 0.7405, 0.0945, 0.613], ["O", 0.2032, 0.1033, 0.2363], ["Hf", 0.3303, 0.2152, 0.7125], ["Hf", 0.8467, 0.2154, 0.7399], ["O", 0.7925, 0.5143, 0.387], ["O", 0.623, 0.54, 0.6356], ["Hf", 0.9839, 0.6729, 0.6321], ["O", 0.6611, 0.5072, 0.1613], ["O", 0.2092, 0.1145, 0.8037], ["O", 0.3626, 0.2264, 0.3546], ["Hf", 0.6135, 0.0012, 0.7199], ["Hf", 0.1072, 0.6661, 0.0467], ["Hf", 0.8636, 0.1023, 0.4691], ["O", 0.3891, 0.546, 0.1277], ["O", 0.4305, 0.3768, 0.6245], ["O", 0.3506, 0.5277, 0.3676], ["O", 0.9083, 0.4097, 0.1953], ["O", 0.1548, 0.3255, 0.094], ["O", 0.98, 0.1616, 0.6223], ["O", 0.1086, 0.3789, 0.3504], ["Sm", 0.7236, 0.3502, 0.2829], ["Hf", 0.4729, 0.5207, 0.5028], ["O", 0.0295, 0.0994, 0.0631], ["O", 0.9123, 0.698, 0.2721], ["Hf", 0.0506, 0.3163, 0.5266], ["O", 0.4602, 0.2651, 0.8341], ["O", 0.4743, 0.7533, 0.9726], ["Hf", 0.1411, 0.9486, 0.1265], ["Sm", 0.0292, 0.2357, 0.2198], ["O", 0.3051, 0.0088, 0.0484], ["O", 0.9485, 0.9525, 0.5311], ["O", 0.2505, 0.7876, 0.1092], ["O", 0.952, 0.6053, 0.9751], ["Sm", 0.7043, 0.6659, 0.2862], ["Sm", 0.0709, 0.9827, 0.7017], ["O", 0.7897, 0.9425, 0.0557], ["O", 0.9395, 0.0626, 0.8279], ["O", 0.7121, 0.1232, 0.8549], ["Sm", 0.8474, 0.7798, 0.9157], ["Hf", 0.9647, 0.8444, 0.3834], ["Sm", 0.2977, 0.3881, 0.2236], ["O", 0.2176, 0.6034, 0.9242], ["O", 0.827, 0.5987, 0.6961], ["Sm", 0.8158, 0.466, 0.0091], ["O", 0.5519, 0.0438, 0.1343], ["Hf", 0.3896, 0.1038, 0.1963], ["Hf", 0.5363, 0.5902, 0.0151], ["O", 0.4681, 0.1092, 0.6361], ["Hf", 0.2278, 0.0926, 0.4271], ["O", 0.5847, 0.6731, 0.4558], ["Hf", 0.7149, 0.0166, 0.2165], ["Hf", 0.5076, 0.8497, 0.4004], ["O", 0.5842, 0.388, 0.4239], ["Hf", 0.5646, 0.4041, 0.7675], ["Hf", 0.8597, 0.0966, 0.9866], ["O", 0.2199, 0.2306, 0.5572], ["Hf", 0.3295, 0.6769, 0.2465], ["Hf", 0.7995, 0.4538, 0.5709], ["Hf", 0.6881, 0.7233, 0.6179], ["O", 0.4962, 0.0003, 0.8637], ["O", 0.2791, 0.8402, 0.7649], ["O", 0.8673, 0.297, 0.449], ["O", 0.2223, 0.3654, 0.7833], ["Hf", 0.2557, 0.7694, 0.5882], ["O", 0.1144, 0.8946, 0.2956], ["O", 0.0315, 0.8366, 0.0245], ["Sm", 0.5673, 0.1936, 0.9839], ["O", 0.156, 0.6242, 0.6764], ["O", 0.7045, 0.3229, 0.6712], ["O", 0.9831, 0.8044, 0.7556], ["O", 0.7083, 0.842, 0.7628], ["Hf", 0.9862, 0.5276, 0.3185], ["O", 0.8857, 0.0086, 0.3036], ["O", 0.8334, 0.7431, 0.5114], ["O", 0.4193, 0.0096, 0.3638], ["O", 0.6444, 0.3875, 0.9333], ["O", 0.3398, 0.7695, 0.4198], ["O", 0.9897, 0.51, 0.5078], ["O", 0.14, 0.5899, 0.2156], ["Sm", 0.1129, 0.2544, 0.9186], ["O", 0.2213, 0.9601, 0.5526], ["O", 0.4997, 0.7409, 0.2402], ["O", 0.9358, 0.3725, 0.6755], ["O", 0.5696, 0.8777, 0.577], ["O", 0.6777, 0.873, 0.3219]]}, "structure_after_r2scan": {"lattice_angstrom": [[10.951, 0.174, -0.221], [0.174, 11.113, -0.235], [-0.221, -0.235, 10.944]], "sites_fractional": [["O", 0.3869, 0.2407, 0.0792], ["Hf", 0.2816, 0.5361, 0.7781], ["O", 0.6965, 0.6588, 0.0127], ["O", 0.0912, 0.7356, 0.488], ["Hf", 0.3717, 0.9099, 0.9015], ["O", 0.7813, 0.1898, 0.1298], ["O", 0.3809, 0.6271, 0.6353], ["Sm", 0.5512, 0.2159, 0.4878], ["O", 0.8988, 0.2862, 0.9213], ["O", 0.7005, 0.1424, 0.3581], ["O", 0.0411, 0.1495, 0.4063], ["O", 0.4561, 0.5399, 0.8662], ["O", 0.7432, 0.0972, 0.6084], ["O", 0.2088, 0.1131, 0.2381], ["Hf", 0.3322, 0.2161, 0.6996], ["Hf", 0.8468, 0.2201, 0.7395], ["O", 0.8032, 0.5209, 0.3935], ["O", 0.6228, 0.5538, 0.6505], ["Hf", 0.9842, 0.6743, 0.6288], ["O", 0.6464, 0.4981, 0.1658], ["O", 0.2321, 0.116, 0.7997], ["O", 0.4281, 0.243, 0.3202], ["Hf", 0.6206, 0.0061, 0.7135], ["Hf", 0.1036, 0.6575, 0.0563], ["Hf", 0.8684, 0.0996, 0.4678], ["O", 0.3789, 0.5408, 0.1242], ["O", 0.4377, 0.3801, 0.6137], ["O", 0.3584, 0.5195, 0.371], ["O", 0.9057, 0.4172, 0.2051], ["O", 0.1337, 0.3278, 0.089], ["O", 0.9842, 0.1632, 0.6245], ["O", 0.1074, 0.3725, 0.3597], ["Sm", 0.7225, 0.3506, 0.2849], ["Hf", 0.4803, 0.5265, 0.5091], ["O", 0.0271, 0.0817, 0.0686], ["O", 0.9223, 0.694, 0.2716], ["Hf", 0.0518, 0.31, 0.5316], ["O", 0.4552, 0.2839, 0.8231], ["O", 0.4518, 0.7713, 0.9684], ["Hf", 0.1412, 0.9422, 0.1328], ["Sm", 0.0191, 0.2346, 0.2164], ["O", 0.2958, 0.9878, 0.0498], ["O", 0.9556, 0.9511, 0.5331], ["O", 0.2321, 0.7746, 0.1432], ["O", 0.9463, 0.6042, 0.9785], ["Sm", 0.7093, 0.6659, 0.2786], ["Sm", 0.0784, 0.9762, 0.7091], ["O", 0.7896, 0.9501, 0.0472], ["O", 0.9595, 0.0846, 0.833], ["O", 0.7187, 0.1191, 0.8468], ["Sm", 0.8417, 0.7779, 0.9217], ["Hf", 0.9689, 0.8392, 0.3857], ["Sm", 0.294, 0.3816, 0.2148], ["O", 0.2045, 0.5898, 0.9268], ["O", 0.8306, 0.6063, 0.6863], ["Sm", 0.8119, 0.4675, 0.0195], ["O", 0.5538, 0.0562, 0.1307], ["Hf", 0.3914, 0.1084, 0.1945], ["Hf", 0.5165, 0.619, 0.0339], ["O", 0.4753, 0.1106, 0.6353], ["Hf", 0.2113, 0.0573, 0.4195], ["O", 0.5858, 0.6757, 0.4528], ["Hf", 0.7169, 0.0155, 0.2113], ["Hf", 0.5037, 0.8518, 0.3928], ["O", 0.6178, 0.4046, 0.4531], ["Hf", 0.563, 0.4161, 0.77], ["Hf", 0.8603, 0.0992, 0.9838], ["O", 0.2272, 0.2111, 0.5383], ["Hf", 0.3253, 0.6629, 0.2575], ["Hf", 0.7943, 0.4509, 0.5714], ["Hf", 0.6924, 0.7272, 0.6103], ["O", 0.5036, 0.0127, 0.8562], ["O", 0.2686, 0.8465, 0.7611], ["O", 0.8676, 0.2965, 0.4555], ["O", 0.2143, 0.3681, 0.7553], ["Hf", 0.2573, 0.7608, 0.5873], ["O", 0.1165, 0.9179, 0.3137], ["O", 0.0302, 0.8286, 0.0323], ["Sm", 0.5594, 0.1994, 0.9747], ["O", 0.1591, 0.6322, 0.6807], ["O", 0.6994, 0.3258, 0.6712], ["O", 0.9785, 0.8043, 0.7562], ["O", 0.7037, 0.843, 0.7595], ["Hf", 0.9932, 0.5247, 0.3327], ["O", 0.879, 0.9865, 0.3093], ["O", 0.8372, 0.7512, 0.5068], ["O", 0.3981, 0.0023, 0.3607], ["O", 0.6523, 0.3788, 0.9239], ["O", 0.3466, 0.7624, 0.4236], ["O", 0.9958, 0.5017, 0.5219], ["O", 0.1418, 0.574, 0.2222], ["Sm", 0.1108, 0.2589, 0.9043], ["O", 0.2213, 0.9434, 0.5522], ["O", 0.4924, 0.7259, 0.227], ["O", 0.9308, 0.3708, 0.6835], ["O", 0.578, 0.8855, 0.5632], ["O", 0.6586, 0.8771, 0.3026]]}, "run_times": ["r²SCAN and HSE06 on the channel's crystal in our DFT code (4 atoms): 11 s on 16 vCPUs (Intel Xeon).", "melt, quench and vibrations of the glass with PET-MAD, 6 runs (97 atoms): 1,700 to 1,896 s each on 4 vCPUs (AMD EPYC).", "r²SCAN relaxation of the glass in our DFT code, 6 runs (97 atoms): 146 to 876 s each on 16 vCPUs (AMD EPYC, Intel Xeon).", "levels of the glass in our DFT code, once with HSE06 and twice with dielectric-dependent PBE0, 6 runs (97 atoms): 410 to 712 s each on 16 vCPUs (AMD EPYC, Intel Xeon).", "melt and quench of the insulator on the channel with PET-MAD, 10 runs (274 atoms): 777 to 2,277 s each on 16 vCPUs (AMD EPYC, Intel Xeon).", "r²SCAN relaxation of the stack in our DFT code, 10 runs (364 atoms): 471 to 850 s each on 16 vCPUs (AMD EPYC, Intel Xeon)."]}